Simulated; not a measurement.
{"title": "The residual resistivity of Ru (hcp) with Nb on sites of Ru, 12.0 for each 100 of all its sites", "composition, at.%": {"Ru": 88.0, "Nb": 12.0}, "the perfect crystal": "Ru (hcp), P6_3/mmc (194)", "series": ["The residual resistivity of Ru (hcp) with Nb on sites of Ru", "The residual resistivity of Ru (hcp) with defects, about 12 for each 100 of all the crystal's sites", "The residual resistivity of metals with Nb on sites of the host, about 12 for each 100 of all the crystal's sites"], "method": "The Kubo–Greenwood formula, summed by our own script on the levels and velocities of plane-wave PAW DFT in VASP 6.6.1, in r²SCAN, PBEsol and LDA, all on structures that PBEsol relaxed at 400 eV on 2×2×2 k-points. Each method has one self-consistent run on each cell, on 8 other inequivalent k-points, at 400 eV, with a Gaussian smearing of 0.1 eV and the PBE PAW datasets Nb_pv and Ru. The runs have no spin, and no moments were tried. A periodic cell conducts perfectly by itself, so each one's conductivity, as a mean over directions, was summed with an added scattering rate η of 0.1 to 0.5 eV (a Lorentzian's half width), and fitted to 1/(ρ + aη) + cη. The result is the cells' mean ρ, and the extrapolation is our own. The atoms are at rest, so it leaves out phonons, as well as grain boundaries, surfaces, spin–orbit coupling and localisation beyond the cell.", "structures found by": "Three supercells of different shapes each had 192 Ru sites. In each, 23 random Ru atoms were replaced by Nb. Each cell was shaken and relaxed on the learned potential PET-MAD, and PBEsol then relaxed its atoms and its cell. The disorder is frozen in, and wasn't annealed. We didn't calculate whether the crystal would hold so much, or would hold it in this form, so a real film may instead have other defects, clusters or a second phase.", "our tests": "We compared about 680 of our results with about 3 defects for each 100 sites, in PBEsol, with the dilute limit by another method and program, which they needn't match exactly. In hosts with ample carriers, about 530 defects with no spin gave a median of 0.99 times that limit, with four fifths between 0.78 and 1.22 times, and all between 0.3 and 2.5. Another 70 weak scatterers, whose limit is under 5 µΩ·cm, gave 0.8 to 2.3 times, and 34 that were run with spin 0.2 to 1.9. In semimetals and other hosts with few carriers, 46 gave 0.1 to 3.3 times. That leaves out the cases that we call unresolved and ten whose guests lay in another place, and no larger amount was compared. The functionals share these errors, so their spread is no bound on them.", "lab check": "This method narrowly passed its lab check on crystals. r²SCAN (or PBEsol, for three with moments) was off by a factor of 1.32 on average, where our limit for passing is 1.35, against the measured residual resistivities of 21 crystals with 2 to 26% of vacancies or solutes. It gave 0.6 to 1.3 times the measured value, but 3.5 times for one nitride whose perfect crystal is unstable. It put in the right order all ten pairs that differ only in amount, and whose measured values differ by over 20%. None had interstitials or exchanged atoms, and none was of NiAl, TiN, Ru, Mo, Rh or Ir.", "results": {"r²SCAN": {"the residual resistivity, in µΩ·cm": 35.1, "the same from each cell alone, µΩ·cm": [37.7, 34.5, 33.0], "the same from η of 0.2 to 0.6 eV, µΩ·cm": 36.3, "the same for the perfect crystal, which should give zero, µΩ·cm": 0.3, "states at the Fermi level, per eV and atom": 0.78, "the perfect crystal's states there": 0.83}, "PBEsol": {"the residual resistivity, in µΩ·cm": 34.2, "the same from each cell alone, µΩ·cm": [36.9, 33.5, 32.4], "the same from η of 0.2 to 0.6 eV, µΩ·cm": 35.5, "the same for the perfect crystal, which should give zero, µΩ·cm": 0.3, "states at the Fermi level, per eV and atom": 0.82, "the perfect crystal's states there": 0.85}, "LDA": {"the residual resistivity, in µΩ·cm": 34.3, "the same from each cell alone, µΩ·cm": [37.4, 33.2, 32.3], "the same from η of 0.2 to 0.6 eV, µΩ·cm": 35.5, "the same for the perfect crystal, which should give zero, µΩ·cm": 0.3, "states at the Fermi level, per eV and atom": 0.82, "the perfect crystal's states there": 0.86}}, "the methods' range, as % of their mean": 3, "the resistivity over the number of defects for each 100 of all the sites, µΩ·cm": {"r²SCAN": 2.9, "PBEsol": 2.9, "LDA": 2.9}, "each element's rough share of the states at the Fermi level within the atoms' spheres, in r²SCAN, %": {"Ru": 90, "Nb": 10}, "the relaxed cells, in PBEsol": {"density, g/cm³": 12.1, "the perfect crystal's density, g/cm³": 12.7, "swelling over the perfect crystal with as many sites, % by volume (unsure by 0.5 points or more)": 4.0, "the largest principal strain of any cell against the perfect crystal, at equal volumes, % (unsure by up to 2 points)": 0.4, "rms move of the atoms from their sites, Å": 0.06, "shortest and typical distance from an atom of the first element to the nearest of the second, Å": {"Nb–Nb": [2.72, 2.81], "Nb–Ru": [2.57, 2.62], "Ru–Ru": [2.57, 2.61]}}, "the first cell": {"vectors, Å": [[5.44, -9.415, -8.621], [10.871, -0.003, 8.618], [-5.425, -9.395, 8.608]], "atoms, Å": [["Nb", 0.03, -12.56, 1.17], ["Nb", 4.1, -14.91, 5.36], ["Nb", 5.54, -12.55, 5.41], ["Nb", 4.07, -10.23, 0.94], ["Nb", 4.04, -10.19, 5.47], ["Nb", 4.01, -8.63, 3.21], ["Nb", 2.74, -7.83, 9.69], ["Nb", 8.2, -17.23, 5.26], ["Nb", 6.73, -8.65, -1.0], ["Nb", 5.43, -6.23, 3.28], ["Nb", 5.44, -6.25, 7.54], ["Nb", 9.59, -14.83, 5.42], ["Nb", 8.12, -12.52, 1.04], ["Nb", 6.75, -8.64, -5.49], ["Nb", 10.87, -10.94, 3.33], ["Nb", 10.88, -10.94, 7.45], ["Nb", 8.18, -7.9, -3.24], ["Nb", 6.85, -3.82, 3.22], ["Nb", 10.99, -12.67, 1.07], ["Nb", 10.76, -11.01, -1.07], ["Nb", 6.79, -0.92, 5.22], ["Nb", 12.23, -8.58, -0.96], ["Nb", 1.37, -3.92, -1.09], ["Ru", 1.38, -14.94, 1.05], ["Ru", 2.72, -15.66, 3.14], ["Ru", 1.4, -13.37, 3.27], ["Ru", 0.01, -12.55, 5.36], ["Ru", 1.38, -13.31, 7.54], ["Ru", -1.37, -10.18, 5.38], ["Ru", -0.01, -10.97, 7.51], ["Ru", -2.69, -7.84, 5.39], ["Ru", -1.35, -8.63, 7.51], ["Ru", 2.75, -17.25, 1.01], ["Ru", 4.13, -18.04, 3.16], ["Ru", 5.45, -15.63, 7.58], ["Ru", 2.73, -12.58, 1.02], ["Ru", 4.06, -13.3, 3.17], ["Ru", 2.67, -12.54, 5.4], ["Ru", 4.08, -13.31, 7.57], ["Ru", 1.35, -10.13, 1.1], ["Ru", 2.67, -11.0, 3.23], ["Ru", 1.34, -10.18, 5.4], ["Ru", 2.7, -10.98, 7.57], ["Ru", 1.36, -10.23, 9.67], ["Ru", 2.81, -10.93, 11.78], ["Ru", 0.0, -7.85, 1.07], ["Ru", 1.32, -8.62, 3.24], ["Ru", 0.0, -7.83, 5.36], ["Ru", 1.34, -8.63, 7.51], ["Ru", -0.04, -7.84, 9.62], ["Ru", 1.33, -8.63, 11.76], ["Ru", -1.35, -5.49, 5.38], ["Ru", -0.01, -6.29, 7.53], ["Ru", 4.09, -14.91, 1.06], ["Ru", 5.48, -15.71, 3.19], ["Ru", 2.73, -12.55, -3.26], ["Ru", 4.07, -13.34, -1.1], ["Ru", 6.82, -14.88, 5.41], ["Ru", 8.16, -15.65, 7.61], ["Ru", 5.43, -12.59, 1.07], ["Ru", 6.83, -13.35, 3.23], ["Ru", 6.85, -13.34, 7.6], ["Ru", 5.47, -12.55, 9.69], ["Ru", 6.83, -13.31, 11.87], ["Ru", 4.1, -10.19, -3.23], ["Ru", 5.43, -11.04, -1.14], ["Ru", 5.47, -11.0, 3.2], ["Ru", 5.48, -10.96, 7.62], ["Ru", 4.09, -10.21, 9.66], ["Ru", 5.47, -10.96, 11.83], ["Ru", 2.7, -7.82, -3.25], ["Ru", 4.02, -8.6, -1.12], ["Ru", 2.68, -7.8, 1.06], ["Ru", 2.69, -7.8, 5.44], ["Ru", 4.05, -8.64, 7.56], ["Ru", 4.17, -8.64, 11.84], ["Ru", 9.56, -18.05, 7.53], ["Ru", 1.36, -5.49, 1.09], ["Ru", 2.65, -6.25, 3.22], ["Ru", 1.33, -5.49, 5.34], ["Ru", 2.67, -6.25, 7.53], ["Ru", 6.75, -14.91, 1.02], ["Ru", 8.16, -15.63, 3.19], ["Ru", 0.0, -3.13, 1.09], ["Ru", 1.35, -3.91, 3.19], ["Ru", 5.42, -12.56, -3.28], ["Ru", 6.77, -13.35, -1.15], ["Ru", 9.53, -14.92, 9.7], ["Ru", 0.01, -15.63, 3.21], ["Ru", 8.22, -12.46, 5.39], ["Ru", 9.51, -13.31, 7.6], ["Ru", 8.15, -12.52, 9.73], ["Ru", -1.37, -13.34, 3.26], ["Ru", 6.8, -10.17, 1.13], ["Ru", 8.12, -10.97, 3.28], ["Ru", 6.83, -10.15, 5.42], ["Ru", 8.13, -10.98, 7.57], ["Ru", 6.84, -10.18, 9.73], ["Ru", 8.18, -10.97, 11.84], ["Ru", 6.83, -10.2, 14.0], ["Ru", -2.69, -10.94, 7.5], ["Ru", 5.39, -7.8, -3.25], ["Ru", 5.44, -7.8, 1.07], ["Ru", 6.84, -8.64, 3.23], ["Ru", 5.46, -7.85, 5.41], ["Ru", 6.84, -8.64, 7.57], ["Ru", 5.52, -7.86, 9.72], ["Ru", 6.84, -8.62, 11.87], ["Ru", 5.52, -7.85, 14.01], ["Ru", -4.07, -8.62, 7.55], ["Ru", 4.07, -5.49, -3.22], ["Ru", 5.41, -6.23, -1.08], ["Ru", 4.05, -5.47, 1.04], ["Ru", 4.01, -5.49, 5.34], ["Ru", 4.1, -5.51, 9.72], ["Ru", 5.47, -6.29, 11.79], ["Ru", 10.9, -15.68, 7.55], ["Ru", -2.69, -12.5, 5.36], ["Ru", 4.09, -3.93, -1.11], ["Ru", 2.71, -3.13, 1.09], ["Ru", 4.01, -3.9, 3.19], ["Ru", 2.69, -3.14, 5.36], ["Ru", 4.01, -3.94, 7.45], ["Ru", 9.51, -13.34, 3.24], ["Ru", 1.36, -0.83, 1.02], ["Ru", 2.72, -1.58, 3.19], ["Ru", 6.79, -10.24, -3.3], ["Ru", 8.1, -11.0, -1.15], ["Ru", -0.01, -17.23, 1.04], ["Ru", 10.94, -12.58, 5.4], ["Ru", 1.42, -13.37, -1.1], ["Ru", 9.47, -10.11, 1.09], ["Ru", 9.47, -10.12, 5.41], ["Ru", 9.49, -10.16, 9.72], ["Ru", -0.01, -10.94, 3.25], ["Ru", 9.48, -8.58, -1.03], ["Ru", 8.16, -7.8, 1.13], ["Ru", 9.51, -8.57, 3.27], ["Ru", 8.14, -7.8, 5.4], ["Ru", 9.51, -8.57, 7.56], ["Ru", 8.18, -7.84, 9.7], ["Ru", -1.35, -8.61, 3.25], ["Ru", 1.31, -14.89, 5.4], ["Ru", 8.15, -6.23, -1.02], ["Ru", 6.79, -5.48, 1.05], ["Ru", 8.21, -6.27, 3.24], ["Ru", 6.86, -5.47, 5.4], ["Ru", 8.21, -6.27, 7.57], ["Ru", 6.88, -5.54, 9.73], ["Ru", 8.19, -6.28, 11.86], ["Ru", 12.29, -14.92, 5.38], ["Ru", 2.74, -15.68, -1.11], ["Ru", 5.41, -3.15, 1.01], ["Ru", 5.42, -3.21, 5.38], ["Ru", 6.87, -3.9, 7.49], ["Ru", 12.3, -13.36, 3.26], ["Ru", -1.38, -10.17, 9.64], ["Ru", 5.36, -1.58, 3.15], ["Ru", 9.46, -10.24, -3.29], ["Ru", 12.31, -10.13, 5.37], ["Ru", 2.73, -11.03, -1.13], ["Ru", 10.85, -7.84, 1.15], ["Ru", 12.24, -8.57, 3.23], ["Ru", 10.88, -7.83, 5.39], ["Ru", 1.36, -8.57, -1.07], ["Ru", 9.53, -5.47, 1.1], ["Ru", 10.88, -6.25, 3.23], ["Ru", 9.54, -5.48, 5.38], ["Ru", 10.86, -6.29, 7.54], ["Ru", 9.54, -5.48, 9.69], ["Ru", -0.01, -6.28, 3.22], ["Ru", 2.75, -12.53, 9.67], ["Ru", 9.56, -3.93, 3.22], ["Ru", 8.23, -3.15, 5.43], ["Ru", 9.51, -3.93, 7.57], ["Ru", 8.2, -3.12, 9.71], ["Ru", -1.36, -3.93, 3.24], ["Ru", 8.2, -1.58, 7.57], ["Ru", 12.27, -10.2, 1.14], ["Ru", 13.65, -11.0, 3.24], ["Ru", 5.48, -17.28, 5.35], ["Ru", 13.63, -7.83, 1.12], ["Ru", 4.04, -8.64, -5.38], ["Ru", 6.81, -14.88, 9.75], ["Ru", 13.6, -6.27, 3.25], ["Ru", 12.24, -5.5, 5.36], ["Ru", 2.73, -6.28, -1.1], ["Ru", 10.88, -3.13, 5.34], ["Ru", 4.15, -10.2, 14.0], ["Ru", 10.86, -1.54, 7.53], ["Ru", 14.96, -10.19, 1.1], ["Ru", 5.41, -11.01, -5.41]]}, "run_times": ["relaxations with the learned potential PET-MAD, and not DFT, 4 runs (192 atoms): 29 to 36 s each on 4 vCPUs (AMD EPYC).", "PBEsol relaxation, in VASP, 4 runs (192 atoms): 1,174 to 3,622 s each on 32 vCPUs (AMD EPYC, Intel Xeon).", "r²SCAN single point with optical matrix elements, in VASP, 6 runs (192 atoms): 1,785 to 7,236 s each on 32 vCPUs (AMD EPYC, Intel Xeon).", "PBEsol single point with optical matrix elements, in VASP, 6 runs (192 atoms): 1,512 to 3,945 s each on 32 vCPUs (AMD EPYC).", "LDA single point with optical matrix elements, in VASP, 6 runs (192 atoms): 1,938 to 3,972 s each on 32 vCPUs (AMD EPYC)."]}